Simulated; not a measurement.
{"title": "The residual resistivity of W (bcc) with N between the sites, 12.0 for each 100 of all its sites", "composition, at.%": {"W": 89.3, "N": 10.7}, "the perfect crystal": "W (bcc), Im-3m (229)", "series": ["The residual resistivity of W (bcc) with N between the sites", "The residual resistivity of W (bcc) with defects, about 12 for each 100 of all the crystal's sites", "The residual resistivity of conductors with N between the sites, about 12 for each 100 of all the crystal's sites"], "method": "The Kubo–Greenwood formula, summed by our own script on the levels and velocities of plane-wave PAW DFT in VASP 6.6.1, in r²SCAN, PBEsol and LDA, all on structures that PBEsol relaxed at 520 eV on 2×2×2 k-points. Each method has one self-consistent run on each cell, on 8 other inequivalent k-points, at 400 eV, with a Gaussian smearing of 0.1 eV and the PBE PAW datasets N and W. The runs have no spin, and no moments were tried. A periodic cell conducts perfectly by itself, so each one's conductivity, as a mean over directions, was summed with an added scattering rate η of 0.1 to 0.5 eV (a Lorentzian's half width), and fitted to 1/(ρ + aη) + cη. The result is the cells' mean ρ, and the extrapolation is our own. The atoms are at rest, so it leaves out phonons, as well as grain boundaries, surfaces, spin–orbit coupling and localisation beyond the cell.", "structures found by": "Three supercells of different shapes each had 200 W sites. In each, 24 N atoms were put at random, but at least 2.45 Å apart, on images of one place. That place is the lowest that the learned potential PET-MAD found for a lone one, by relaxing it from 3 holes and points between neighbours. Each cell was shaken and relaxed on PET-MAD, and PBEsol then relaxed its atoms and its cell. The disorder is frozen in, and wasn't annealed. We didn't calculate whether the crystal would hold so much, or would hold it in this form, so a real film may instead have other defects, clusters or a second phase.", "our tests": "We compared about 680 of our results with about 3 defects for each 100 sites, in PBEsol, with the dilute limit by another method and program, which they needn't match exactly. In hosts with ample carriers, about 530 defects with no spin gave a median of 0.99 times that limit, with four fifths between 0.78 and 1.22 times, and all between 0.3 and 2.5. Another 70 weak scatterers, whose limit is under 5 µΩ·cm, gave 0.8 to 2.3 times, and 34 that were run with spin 0.2 to 1.9. In semimetals and other hosts with few carriers, 46 gave 0.1 to 3.3 times. That leaves out the cases that we call unresolved and ten whose guests lay in another place, and no larger amount was compared. The functionals share these errors, so their spread is no bound on them.", "lab check": "This method narrowly passed its lab check on crystals. r²SCAN (or PBEsol, for three with moments) was off by a factor of 1.32 on average, where our limit for passing is 1.35, against the measured residual resistivities of 21 crystals with 2 to 26% of vacancies or solutes. It gave 0.6 to 1.3 times the measured value, but 3.5 times for one nitride whose perfect crystal is unstable. It put in the right order all ten pairs that differ only in amount, and whose measured values differ by over 20%. None had interstitials or exchanged atoms, and none was of NiAl, TiN, Ru, Mo, Rh or Ir.", "doubts": ["Spin–orbit coupling, which these values lack, raised the resistivity of a lone defect of their sort by 27% in our other runs."], "results": {"r²SCAN": {"the residual resistivity, in µΩ·cm": 65.6, "the same from each cell alone, µΩ·cm": [69.0, 62.2, 65.6], "the same from η of 0.2 to 0.6 eV, µΩ·cm": 67.2, "the same for the perfect crystal, which should give zero, µΩ·cm": 0.1, "states at the Fermi level, per eV and atom": 0.5, "the perfect crystal's states there": 0.4}, "PBEsol": {"the residual resistivity, in µΩ·cm": 63.0, "the same from each cell alone, µΩ·cm": [66.6, 59.2, 63.3], "the same from η of 0.2 to 0.6 eV, µΩ·cm": 64.7, "the same for the perfect crystal, which should give zero, µΩ·cm": 0.1, "states at the Fermi level, per eV and atom": 0.55, "the perfect crystal's states there": 0.44}, "LDA": {"the residual resistivity, in µΩ·cm": 62.5, "the same from each cell alone, µΩ·cm": [65.9, 58.8, 62.7], "the same from η of 0.2 to 0.6 eV, µΩ·cm": 64.0, "the same for the perfect crystal, which should give zero, µΩ·cm": 0.1, "states at the Fermi level, per eV and atom": 0.55, "the perfect crystal's states there": 0.45}}, "the methods' range, as % of their mean": 5, "the resistivity over the number of defects for each 100 of all the sites, µΩ·cm": {"r²SCAN": 5.5, "PBEsol": 5.2, "LDA": 5.2}, "each element's rough share of the states at the Fermi level within the atoms' spheres, in r²SCAN, %": {"W": 98, "N": 2}, "the relaxed cells, in PBEsol": {"density, g/cm³": 18.8, "the perfect crystal's density, g/cm³": 19.7, "swelling over the perfect crystal with as many sites, % by volume (unsure by 0.5 points or more)": 5.5, "a guest's mean number of host atoms within 1.25 times its distance from the second nearest": {"W": 5.8}, "the largest principal strain of any cell against the perfect crystal, at equal volumes, % (unsure by up to 2 points)": 1.3, "rms move of the atoms from their sites, Å": 0.2, "shortest and typical distance from an atom of the first element to the nearest of the second, Å": {"N–N": [2.39, 3.5], "N–W": [1.9, 1.96], "W–W": [2.49, 2.63]}}, "the first cell": {"vectors, Å": [[-3.198, -6.355, -12.858], [3.204, -12.755, 6.45], [-14.374, -1.592, 4.82]], "atoms, Å": [["N", -16.18, -7.82, -6.51], ["N", -0.05, -11.21, 3.18], ["N", -12.67, -9.63, -1.63], ["N", -12.82, -7.94, -7.97], ["N", -9.46, -9.71, 4.88], ["N", -12.78, -17.2, -1.63], ["N", -9.59, -6.41, -1.58], ["N", -7.78, -14.42, 0.03], ["N", -9.38, -12.65, -4.86], ["N", -11.09, -12.66, 0.13], ["N", -3.07, -3.37, -4.94], ["N", -1.65, -12.64, -3.21], ["N", -0.01, -14.25, -1.73], ["N", -15.76, -6.57, -1.6], ["N", -7.97, -9.6, 1.45], ["N", -6.33, -11.19, 3.32], ["N", -14.44, -9.5, -4.89], ["N", -0.01, -8.0, -1.46], ["N", -1.63, -6.41, 1.61], ["N", -11.05, -14.37, -3.15], ["N", -4.79, -14.36, 6.49], ["N", -7.83, -17.51, 0.01], ["N", -12.79, -14.29, -4.8], ["N", -9.72, -14.25, 9.63], ["W", -9.57, -19.1, -3.2], ["W", -7.97, -17.52, -4.93], ["W", -3.21, -9.6, 6.34], ["W", -6.29, -19.08, -3.26], ["W", -4.8, -17.53, -4.92], ["W", -3.33, -15.89, -6.46], ["W", -1.77, -14.24, -7.99], ["W", -1.7, -17.45, -4.85], ["W", -14.76, -14.37, -4.77], ["W", -12.77, -12.75, -6.42], ["W", -0.4, -15.82, -6.46], ["W", -12.77, -15.68, -3.09], ["W", -10.81, -14.12, -5.15], ["W", -9.51, -12.63, -6.82], ["W", -7.9, -11.05, -8.1], ["W", -6.39, -9.45, -9.63], ["W", -4.82, -7.87, -11.26], ["W", -12.88, -18.6, -0.1], ["W", -10.81, -17.38, -1.6], ["W", -9.55, -15.88, -3.32], ["W", -7.92, -14.29, -4.97], ["W", -6.4, -12.67, -6.51], ["W", -4.81, -11.06, -8.05], ["W", -3.21, -9.5, -9.6], ["W", -7.86, -17.46, -1.96], ["W", -6.35, -15.92, -3.38], ["W", -4.88, -14.31, -4.93], ["W", -3.32, -12.66, -6.45], ["W", -1.7, -11.11, -7.96], ["W", -4.74, -17.51, -1.66], ["W", -3.29, -15.91, -3.3], ["W", -1.76, -14.2, -4.81], ["W", -0.12, -15.8, -3.32], ["W", -15.94, -9.81, -6.43], ["W", -14.75, -7.81, -8.05], ["W", -14.38, -11.47, -4.78], ["W", -12.82, -9.52, -6.5], ["W", -10.85, -7.94, -8.0], ["W", -14.51, -14.25, -1.59], ["W", -12.77, -12.87, -3.19], ["W", -11.16, -11.13, -4.83], ["W", -9.53, -9.52, -6.45], ["W", -7.88, -7.9, -8.04], ["W", -6.38, -6.33, -9.7], ["W", -12.71, -15.76, 0.0], ["W", -11.04, -14.22, -1.2], ["W", -9.6, -12.68, -2.92], ["W", -7.98, -11.11, -4.85], ["W", -6.37, -9.49, -6.46], ["W", -4.74, -7.89, -8.06], ["W", -3.22, -6.28, -9.73], ["W", -11.06, -17.4, 1.6], ["W", -9.45, -15.94, 0.08], ["W", -7.89, -14.38, -1.94], ["W", -6.46, -12.69, -3.28], ["W", -4.89, -11.06, -4.89], ["W", -3.19, -9.48, -6.42], ["W", -15.95, -9.52, -3.28], ["W", -11.23, -4.81, -4.49], ["W", -6.27, -15.97, 0.0], ["W", -4.88, -14.37, -1.66], ["W", -3.61, -12.68, -3.29], ["W", -1.7, -11.11, -4.74], ["W", -3.2, -15.95, -0.06], ["W", -1.99, -14.24, -1.7], ["W", 0.32, -12.74, -3.11], ["W", -0.18, -15.77, -0.4], ["W", -14.45, -7.54, -5.08], ["W", -12.63, -6.32, -6.52], ["W", -14.36, -11.09, -1.63], ["W", -12.84, -9.5, -3.58], ["W", -11.12, -7.97, -4.89], ["W", -9.5, -6.28, -6.5], ["W", -13.08, -12.67, 0.02], ["W", -11.19, -11.11, -1.48], ["W", -9.58, -9.54, -3.25], ["W", -7.92, -7.98, -4.89], ["W", -6.33, -6.34, -6.47], ["W", -4.83, -4.76, -8.14], ["W", -12.41, -15.93, 3.29], ["W", -11.03, -14.32, 1.72], ["W", -9.12, -12.81, 0.08], ["W", -7.97, -11.11, -1.64], ["W", -6.43, -9.53, -3.22], ["W", -4.79, -7.92, -4.85], ["W", -3.1, -6.34, -6.5], ["W", -9.51, -16.01, 3.47], ["W", -7.99, -14.54, 2.01], ["W", -6.3, -12.85, 0.02], ["W", -4.9, -11.14, -1.59], ["W", -3.32, -9.56, -3.24], ["W", -1.63, -7.98, -4.77], ["W", -6.32, -16.11, 3.28], ["W", -4.71, -14.45, 1.57], ["W", -3.26, -12.76, 0.03], ["W", -1.69, -11.19, -1.6], ["W", -0.04, -9.55, -3.1], ["W", -1.59, -14.42, 1.56], ["W", 0.02, -12.78, -0.04], ["W", 1.62, -14.51, 1.64], ["W", -16.04, -6.22, -3.52], ["W", -14.35, -8.02, -1.5], ["W", -12.79, -6.44, -3.25], ["W", -12.77, -9.57, 0.34], ["W", -11.19, -8.03, -1.58], ["W", -9.52, -6.45, -3.52], ["W", -7.89, -4.81, -4.86], ["W", -12.69, -12.76, 3.34], ["W", -11.07, -11.27, 1.69], ["W", -9.48, -9.57, 0.0], ["W", -8.04, -7.92, -1.62], ["W", -6.37, -6.39, -3.25], ["W", -4.69, -4.78, -4.89], ["W", -11.14, -14.37, 5.0], ["W", -9.53, -12.86, 3.4], ["W", -7.86, -11.53, 1.85], ["W", -6.43, -9.54, 0.01], ["W", -4.92, -7.96, -1.6], ["W", -3.27, -6.42, -3.16], ["W", -1.56, -4.86, -4.47], ["W", -12.78, -3.26, 0.11], ["W", -7.99, -14.43, 5.03], ["W", -6.31, -13.17, 3.32], ["W", -4.81, -11.24, 1.65], ["W", -3.32, -9.68, 0.0], ["W", -1.98, -8.06, -1.59], ["W", -4.65, -14.55, 4.56], ["W", -3.15, -12.84, 3.19], ["W", -1.55, -11.3, 1.61], ["W", 0.0, -9.63, -0.05], ["W", -1.61, -14.4, 4.85], ["W", 0.02, -13.15, 3.21], ["W", 1.54, -11.23, 1.67], ["W", -14.31, -4.94, -1.55], ["W", -14.4, -8.05, 1.79], ["W", -12.77, -6.44, 0.14], ["W", -11.16, -4.87, -1.44], ["W", -12.42, -9.62, 3.3], ["W", -11.15, -7.94, 1.68], ["W", -9.62, -6.27, 0.35], ["W", -7.99, -4.86, -1.57], ["W", -6.31, -3.3, -3.28], ["W", -11.06, -11.18, 4.93], ["W", -9.45, -9.57, 2.93], ["W", -7.93, -7.62, 1.65], ["W", -6.37, -6.33, 0.0], ["W", -4.83, -4.82, -1.56], ["W", -3.22, -3.29, -2.94], ["W", -11.17, -14.37, 8.13], ["W", -9.57, -12.74, 6.56], ["W", -7.93, -11.19, 4.86], ["W", -6.37, -9.24, 3.16], ["W", -4.8, -7.94, 1.57], ["W", -3.22, -6.38, 0.05], ["W", -1.64, -4.82, -1.48], ["W", -8.08, -14.33, 8.18], ["W", -6.33, -12.86, 6.48], ["W", -4.79, -11.2, 4.76], ["W", -3.23, -9.59, 3.2], ["W", -1.7, -8.35, 1.54], ["W", -0.05, -6.48, 0.05], ["W", -3.22, -12.8, 6.4], ["W", -1.62, -11.21, 4.75], ["W", -0.05, -9.27, 3.24], ["W", -0.04, -12.76, 6.41], ["W", 1.47, -11.16, 4.8], ["W", -14.36, -4.84, 1.71], ["W", -12.77, -6.49, 3.32], ["W", -11.19, -4.76, 1.72], ["W", -9.58, -3.16, 0.1], ["W", -12.8, -9.62, 6.44], ["W", -11.14, -8.03, 4.89], ["W", -9.57, -6.35, 3.33], ["W", -7.97, -4.67, 1.7], ["W", -6.41, -3.18, 0.03], ["W", -11.28, -11.11, 8.08], ["W", -9.59, -9.54, 6.8], ["W", -8.01, -7.96, 4.77], ["W", -6.32, -6.23, 3.16], ["W", -4.78, -4.72, 1.59], ["W", -3.24, -3.15, 0.05], ["W", -1.59, -1.65, -1.56], ["W", -12.81, -18.63, -3.16], ["W", -7.89, -11.16, 8.01], ["W", -6.31, -9.59, 6.37], ["W", -4.76, -7.96, 4.73], ["W", -3.18, -6.33, 3.16], ["W", -1.64, -4.46, 1.64], ["W", -0.02, -3.22, 0.04], ["W", -1.68, -7.94, 4.81], ["W", -0.16, -6.3, 3.18], ["W", -12.77, -3.47, 3.32], ["W", -12.85, -6.45, 6.43], ["W", -11.17, -4.9, 4.88], ["W", -9.63, -3.15, 3.35], ["W", -7.97, -1.59, 1.97], ["W", -8.0, -4.73, 4.81], ["W", -6.3, -3.16, 3.22], ["W", -4.77, -1.57, 1.6], ["W", 3.05, -12.68, 6.44]]}, "run_times": ["relaxations with the learned potential PET-MAD, and not DFT, 5 runs (55 to 224 atoms): 24 to 82 s each on 4 vCPUs (AMD EPYC, Intel Xeon).", "PBEsol relaxation, in VASP, 5 runs (200 to 224 atoms): 1,343 to 8,495 s each on 32 vCPUs (AMD EPYC, Intel Xeon).", "r²SCAN single point with optical matrix elements, in VASP, 6 runs (200 to 224 atoms): 1,446 to 5,929 s each on 32 vCPUs (AMD EPYC).", "PBEsol single point with optical matrix elements, in VASP, 6 runs (200 to 224 atoms): 1,070 to 2,686 s each on 32 vCPUs (AMD EPYC, Intel Xeon).", "LDA single point with optical matrix elements, in VASP, 6 runs (200 to 224 atoms): 814 to 9,310 s each on 32 vCPUs (AMD EPYC, Intel Xeon)."]}